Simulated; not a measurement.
{"formula": "La4V5Si4O22", "space_group": "P-1", "property": "effective masses", "method": {"name": "r²SCAN+U without spin–orbit coupling or phonons, as the bare bands' conductivity masses, averaged over each edge's carriers at 300 K", "program": "The DFT code and BoltzTraP2 26.3.1", "known_error": "We have no test on magnets, whose masses depend strongly on the functional and the U."}, "notes": ["A carrier's mass is the harmonic mean over directions.", "The distance to the next band is the least at one k-point, among the states within 0.1 eV of the edge.", "A density-of-states mass is that of one band with both spins which would hold as many carriers.", "The moments are held in their order, which a real crystal may have lost at 300 K. Another order, even of nearly the same energy, can halve or double a heavy mass.", "Values are capped at 50 mₑ. A heavier mass is only rough, and the interpolation's noise can make it far too light.", "These masses can depend strongly on the U, and with the same U two codes differed by a quarter in one of our tests. Real carriers in such a crystal may hop as small polarons, which are left out.", "Coordinates of k are in the reciprocal axes of the conventional cell.", "The remaining notes are on the crystal's structure and ground state.", "In our tests on oxides, the gap in r²SCAN with a U missed measured ones by 0.5 eV on average, and was about as often too wide as too narrow.", "r²SCAN+U can choose the wrong magnetic order, or give one to a crystal that really has none.", "With a U, an order of the d orbitals can distort a crystal far more than it really does."], "caution": "Some of these results are doubtful; see the notes after them.", "structure": {"cell": {"a": 5.643, "b": 7.293, "c": 11.143, "alpha": 80.27, "beta": 89.89, "gamma": 67.6}, "sites": [["La", "2i", 0.1386, 0.714, 0.2577], ["La", "2i", 0.4241, 0.1439, 0.2521], ["V", "1a", 0, 0, 0], ["V", "1b", 0, 0, 0.5], ["V", "1c", 0, 0.5, 0], ["V", "1d", 0.5, 0, 0], ["V", "1e", 0.5, 0.5, 0], ["Si", "2i", 0.2024, 0.5918, 0.7306], ["Si", "2i", 0.3621, 0.2771, 0.5431], ["O", "2i", 0.0127, 0.4487, 0.1837], ["O", "2i", 0.0777, 0.8201, 0.6593], ["O", "2i", 0.1502, 0.6992, 0.0139], ["O", "2i", 0.1991, 0.1334, 0.5808], ["O", "2i", 0.2363, 0.043, 0.8705], ["O", "2i", 0.2629, 0.4317, 0.6393], ["O", "2i", 0.2753, 0.9577, 0.1279], ["O", "2i", 0.3169, 0.3805, 0.4032], ["O", "2i", 0.3358, 0.8541, 0.4117], ["O", "2i", 0.361, 0.2879, 0.0198], ["O", "2i", 0.4627, 0.5489, 0.8105]], "relaxed_in": "r²SCAN+U (U = 1 eV on V)", "starting_structure": "a calculated one from the Materials Project"}, "values": {"electron_mass_mₑ": 1.8, "electron_masses_by_direction_mₑ": {"at 31° from b": 0.94, "at 31° from the normal to the bc plane": 1.6, "normal to the ab plane": "over 50"}, "electron_density_of_states_mass_mₑ": 2.6, "effective_density_of_conduction_states_at_300_K_per_cm3": 1e+20, "conduction_bottom_at": "zone-boundary point k = (0.5, 0.5, 0.5)", "distance_to_the_next_conduction_band_of_its_spin_eV": 0.21, "distance_to_the_conduction_bottom_of_the_other_spin_eV": 0.67, "hole_mass_mₑ": 2.4, "hole_masses_by_direction_mₑ": {"at 9° from b": 1.0, "at 10° from the normal to the bc plane": 3.7, "normal to the ab plane": "over 50"}, "hole_density_of_states_mass_mₑ": 4.0, "effective_density_of_valence_states_at_300_K_per_cm3": 2e+20, "valence_top_at": "zone-boundary point k = (0, 0.5, 0)", "distance_to_the_next_valence_band_of_its_spin_eV": 0.01, "distance_to_the_valence_top_of_the_other_spin_eV": 2.31}, "ground_state": {"method": "r²SCAN+U", "program": "dft", "energy_above_hull_meV_per_atom": 0, "magnetic_order": "ferromagnetic", "kind_of_order_is_decided_in_this_method": false}, "notes_on_the_results": {"notes": ["The conduction band comes within 0.02 eV of its bottom at the zone-boundary point k = (0, 0.5, 0) too.", "Electrons, whose edge lies at the zone-boundary point k = (0.5, 0.5, 0.5): 0.94 mₑ at 31° from b, 1.56 at 31° from the normal to the bc plane and 480 normal to the ab plane, with a harmonic mean of 1.75. Their band comes within 0.02 eV of that edge at the zone-boundary point k = (0, 0.5, 0), where the gap counts as direct. Their density-of-states mass, that of one band with both spins which would hold as many carriers as all their valleys do, is 2.59 mₑ. At the edge's own wavevector, the next band of its spin lies 0.31 eV higher. Among the states within 0.1 eV of the edge, that vertical distance falls to about 0.21 eV. The other spin's edge lies about 0.67 eV higher.", "Holes, whose edge lies at the zone-boundary point k = (0, 0.5, 0): 1.00 mₑ at 9° from b, 3.70 at 10° from the normal to the bc plane and over 710 normal to the ab plane, with a harmonic mean of 2.36. Their density-of-states mass, that of one band with both spins which would hold as many carriers as all their valleys do, is 3.96 mₑ. At the edge's own wavevector, the next band of its spin lies 0.31 eV lower. Among the states within 0.1 eV of the edge, that vertical distance falls to about 0.01 eV. The other spin's edge lies about 2.31 eV lower.", "HSE06 puts a band edge in another valley, so the masses may differ from these.", "The gap of these bands, 0.37 eV, is well under HSE06's, 1.28, but HSE06 can overstate the gaps of such compounds, so either may be the nearer.", "The real crystal may be a metal, without these band edges.", "The remaining notes are on the crystal's structure and ground state.", "The crystal's relaxation began in space group C2/m with 35 atoms in the primitive cell, and didn't keep that symmetry.", "The magnetic order is undecided, since the lowest states are too close to rank with confidence."]}, "run_times": {"this_property": ["r²SCAN+U single point with band energies, 5 runs (35 atoms, 128 k-points, spin-polarised): from 3.6 min (bands at 74 k-points) to 5.2 min (bands at 320 k-points) on 16 vCPUs (AMD EPYC), summing to 23 min.", "BoltzTraP2, band interpolation and Boltzmann transport (35 atoms, 8 bands, 602 irreducible k-points): 6 s on 4 vCPUs (AMD EPYC).", "Together these used 6.1 vCPU-hours."]}}